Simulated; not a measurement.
{"formula": "Zr3Co", "space_group": "Cmcm", "property": "altermagnetism and spin splitting", "method": {"name": "r²SCAN", "program": "dft", "known_error": "Its classing of a given order agreed with a second analysis for all 137 antiferromagnets in our tests, so it is as sure as the calculated order and structure."}, "notes": ["The remaining notes are on the crystal's structure and ground state.", "r²SCAN puts the magnetic metals Cr, Fe and Co too low in energy beside many of their compounds, so one that has been made can seem unstable, most of all where that element is among its competing phases.", "r²SCAN can give a metal moments that are too large, or that the real one lacks, and can choose the wrong order."], "caution": "The crystal's structure or ground state is in some doubt; see the notes after the results.", "structure": {"cell": {"a": 3.201, "b": 10.822, "c": 9.206}, "sites": [["Zr", "4c", 0, 0.0831, 0.25], ["Zr", "8f", 0, 0.3666, 0.0557], ["Co", "4c", 0, 0.7746, 0.25]], "relaxed_in": "r²SCAN", "starting_structure": "a measured one from the Crystallography Open Database"}, "values": {"is_altermagnet": false, "largest_spin_moment_within_a_sphere_μB": 0.86}, "ground_state": {"method": "r²SCAN", "program": "dft", "energy_above_hull_meV_per_atom": 24, "magnetic_order": "antiferromagnetic"}, "notes_on_the_results": {"notes": ["In the calculated order, spins are parallel out to 4.90 Å, and opposed in all of the Co–Co pairs at 5.64 Å and in none at 6.40 Å. The real crystal's pattern can be another.", "It isn't an altermagnet, since a translation takes one spin's atoms to the other's, which makes the two spins' bands the same at every k-point. None of the orders that were searched is one.", "The remaining notes are on the crystal's structure and ground state.", "Learned potentials relaxed some other structures of this formula and put them higher, and DFT didn't calculate them, so one may still be lower."]}}